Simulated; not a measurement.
{"formula": "Ba4SI4", "space_group": "C2/m", "property": "Bader charges", "method": {"name": "r²SCAN+rVV10, with Bader's analysis of the density", "program": "our DFT code", "known_error": "In our tests on over 100 crystals, our DFT code's and VASP's mean charges of an element differed by 0.01 e in the median, and by about 0.3 e at most, in perchlorates, where our DFT code's match a calculation with all the electrons."}, "notes": ["Sites are numbered by element in the order of the structure's list, and are given only where an element's atoms differ by 0.05 e or more.", "A Bader charge is not an oxidation state: in a salt it's usually smaller, and in an alloy it also counts how the atoms share the space.", "Our own script averages the atoms' charges, and gives any maximum of the density on a bond between two like atoms of a non-metal or metalloid to those atoms.", "Electrons between the atoms, as in an electride, count as an atom's unless the density has a maximum there.", "The values leave out spin–orbit coupling."], "values": {"mean_charges_e": {"Ba": 1.27, "S": -1.65, "I": -0.86}, "charges_of_unlike_sites_e": {"Ba1": 1.29, "Ba2": 1.24, "I1": -0.89, "I2": -0.82}, "mean_basin_volumes_Å3": {"Ba": 30.4, "S": 37.7, "I": 53.4}}, "structure": {"cell": {"a": 15.642, "b": 4.739, "c": 11.693, "beta": 119.9}, "sites": [["Ba", "4i", 0.185, 0, 0.282], ["Ba", "4i", 0.4097, 0, 0.0838], ["S", "2a", 0, 0, 0], ["I", "4i", 0.1854, 0, 0.7864], ["I", "4i", 0.4042, 0, 0.5886]], "relaxed_in": "r²SCAN+rVV10", "starting_structure": "a calculated one from the Alexandria database"}, "ground_state": {"method": "r²SCAN+rVV10", "program": "our DFT code", "energy_above_hull_meV_per_atom": 32, "magnetic_order": "none"}, "run_times": {"this_property": ["Our DFT code, r²SCAN+rVV10 single point with Bader charges (9 atoms, 288 k-points): 31 s on 16 vCPUs (Intel Xeon)."]}}